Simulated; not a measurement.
{"formula": "CaRh2O4", "space_group": "Fd-3m", "property": "Bader charges", "method": {"name": "r²SCAN, with Bader's analysis of the density", "program": "our DFT code", "known_error": "In our tests on over 100 crystals, our DFT code's and VASP's mean charges of an element differed by 0.01 e in the median, and by about 0.3 e at most, in perchlorates, where our DFT code's match a calculation with all the electrons."}, "notes": ["A Bader charge is not an oxidation state: in a salt it's usually smaller, and in an alloy it also counts how the atoms share the space.", "Our own script averages the atoms' charges, and gives any maximum of the density on a bond between two like atoms of a non-metal or metalloid to those atoms.", "The remaining notes are on the crystal's structure and ground state.", "In our tests on compounds of Rh, Ir, Pd, Pt or Au with oxygen or a halogen, the gap in r²SCAN was typically 30 to 50% narrower than HSE06's, which may itself be too wide."], "structure": {"origin_choice": 2, "cell": {"a": 8.869}, "sites": [["Ca", "8a", 0.125, 0.125, 0.125], ["Rh", "16d", 0.5, 0.5, 0.5], ["O", "32e", 0.2691, 0.2691, 0.2691]], "relaxed_in": "r²SCAN", "starting_structure": "a calculated one from the Open Quantum Materials Database"}, "values": {"mean_charges_e": {"Ca": 1.58, "Rh": 1.33, "O": -1.06}, "mean_basin_volumes_Å3": {"Ca": 13.6, "Rh": 12.6, "O": 12.1}}, "ground_state": {"method": "r²SCAN", "program": "our DFT code", "energy_above_hull_meV_per_atom": 67, "magnetic_order": "none"}, "notes_on_the_results": {"notes": ["The remaining notes are on the crystal's structure and ground state.", "The crystal lies 67 meV per atom above another structure of this formula, a measured one (COD 4000544) in space group Pnma."]}, "run_times": {"this_property": ["Our DFT code, r²SCAN single point with Bader charges (14 atoms, 6×6×6 k-mesh): 10 s on 4 vCPUs (AMD EPYC)."]}}